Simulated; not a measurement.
{"formula": "BaMg2(BO3)2", "space_group": "P-1", "property": "surface energy and band edges", "of": {"face": "(0 0 1)", "termination": "half a plane of Ba, with O at 1.47 Å beneath it as cut"}, "method": {"name": "r²SCAN on a slab, with HSE06 for the band edges that are marked so", "program": "dft", "known_error": "In our tests on ten faces, ionisation energies were on average 0.4 eV off in HSE06 and 0.8 in r²SCAN, and up to 1.1 and 1.7 too low (MgO), and seven faces' affinities 0.3 and 0.4 eV off on average, and up to 0.9 and 1.2; the surface energy is untested."}, "notes": ["The cut leaves half of one plane on each side, and a face that ends in a whole plane can have very different values.", "The cut breaks 17.5 Ba–O (2.72 to 3.19 Å) bonds per nm², for the two new faces together.", "The slab is bare and stoichiometric. A learned potential (PET-OMat) chose its cut and starting positions, from which r²SCAN relaxed it, with its middle held. A reconstruction may have been missed.", "The remaining notes are on the crystal's structure and ground state.", "The gap in r²SCAN is typically 20 to 30% too narrow, by our tests."], "values": {"surface_energy_J_per_m2": 0.64, "ionisation_energy_eV": 4.27, "electron_affinity_eV": -0.2, "ionisation_energy_hse06_eV": 5.07, "electron_affinity_hse06_eV": -0.54, "tensile_surface_stress_averaged_over_directions_N_per_m": -0.6, "outer_atoms_move_out_from_slab_middle_A": {"Ba": -0.41}}, "structure": {"cell": {"a": 4.975, "b": 5.183, "c": 6.91, "alpha": 86.47, "beta": 73.28, "gamma": 62.34}, "sites": [["Ba", "1a", 0, 0, 0], ["Mg", "2i", 0.4243, 0.3219, 0.6433], ["B", "2i", 0.2685, 0.3068, 0.2723], ["O", "2i", 0.0225, 0.535, 0.2233], ["O", "2i", 0.3368, 0.022, 0.2404], ["O", "2i", 0.478, 0.3542, 0.3465]], "relaxed_in": "r²SCAN", "starting_structure": "a calculated one from the Alexandria database", "slab": {"atoms": 66, "thickness_A": 19.8, "surface_cell": {"a": 5.26, "b": 8.69, "gamma": 92.7}}}, "ground_state": {"method": "r²SCAN", "program": "dft", "energy_above_hull_meV_per_atom": 71, "magnetic_order": "none"}, "notes_on_the_results": {"notes": ["The slab's lowest empty level lies 0.7 eV below the crystal's conduction band. It isn't counted as a state of the face, since it is bound by under 0.7 eV, if at all, and so probably spreads into the vacuum.", "Another cut of this face gives 0.69 J/m²."]}, "run_times": {"this_property": ["The learned potential PET-OMat, first guess at the structure, which DFT may not use (11 atoms): 10 s on 4 vCPUs (AMD EPYC).", "The learned potential PET-OMat, screening and relaxations of candidate slabs, 3 runs (at most 128 atoms): from 2.0 min (1 face) to 10 min (13 faces) on 16 vCPUs (AMD EPYC), summing to 15 min.", "r²SCAN relaxation in a fixed cell, 8 runs (cell with vacuum): from 15 s (22 atoms, 16 k-points, 8 steps) to 53 s (66 atoms, 8 k-points, 12 steps) on 16 vCPUs (AMD EPYC), summing to 3.8 min.", "r²SCAN single point, 9 runs: from 7 s (22 atoms, 48 k-points) to 31 s (66 atoms, 12 k-points, cell with vacuum) on 16 vCPUs (AMD EPYC), summing to 2.5 min.", "r²SCAN single point, 6 runs: from 10 s (11 atoms, 96 k-points) to 22 s (33 atoms, 6 k-points, cell with vacuum) on 4 vCPUs (AMD EPYC), summing to 86 s.", "r²SCAN single point with band energies, 4 runs (cell with vacuum): from 17 s (33 atoms, 20 k-points, bands at 38 k-points) to 51 s (66 atoms, 12 k-points, bands at 29 k-points) on 16 vCPUs (AMD EPYC), summing to 2.6 min.", "r²SCAN single point with band energies, 2 runs (11 atoms, bands at 1 k-point): 9 s (48 k-points) and 9 s (60 k-points) on 4 vCPUs (AMD EPYC).", "HSE06 single point with band energies (11 atoms, 48 k-points, bands at 1 k-point): 9 s on 16 vCPUs (AMD EPYC).", "HSE06 single point, 3 runs (cell with vacuum): from 15 s (22 atoms, 9 k-points) to 49 s (44 atoms, 6 k-points) on 16 vCPUs (AMD EPYC), summing to 95 s.", "Together these used 7.0 vCPU-hours.", "These runs were for 4 cuts of its faces together."]}}